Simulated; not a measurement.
{"formula": "La10Sn3Te3", "space_group": "P-62m", "property": "orbital make-up of the electronic states", "method": {"name": "r²SCAN, with Löwdin's projections of the states", "program": "our DFT code", "known_error": "In our tests on 61 crystals, our DFT code and VASP agreed within 0.05 eV on a centre and 1 point on a share nine times in ten, but another choice of orbitals often changes a share by 10 to 60% of itself, and typically moves a centre by 0.1 eV, or by 0.3 for an early metal's d and 0.7 for a metal's p."}, "notes": ["Our DFT code projects the states on free atoms' orbitals, made orthogonal by Löwdin's method, and our own script averages over energy, so counts and shares are approximate.", "A shell's centre is the mean energy of the middle 80% of its filled states, over all its element's atoms, and its marks are the means around their 10% and 90% points. Its count includes its share of the bonds, so a formally empty shell has one too.", "Energies are from the Fermi level, and states are counted down to −12 eV, or −17 for La 5d, Sn 5s, Sn 5p, Te 5s and Te 5p. A shell may have gaps between its marks, so its centre is a mean and needn't be a level. Weight in a distant band can pull a mark far out, and the centre too.", "Densities of states are of both spins, and are converged to about 5%, except beside narrow peaks and in dips. Those at the Fermi level are averaged over about 0.1 eV, so beside a steep edge they take in its tail.", "The rest of the states lies in shells that aren't named, such as most elements' outer s, or in no orbital, as between the atoms. Most metals' empty p shells aren't projected on, so their neighbours' counts and shares take in part of that weight.", "The d shell of La is wide enough to take in part of the neighbours' states, so its weight in the filled states and at the Fermi level can be too high.", "The f shell of La is empty in the free atom, so its count is mixed in from other states, and its weight in the filled states and at the Fermi level depends much on the projection.", "These states are calculated without spin–orbit coupling, which would split Sn 5p and Te 5p."], "caution": "The crystal's structure or ground state is in some doubt; see the notes after the results.", "structure": {"cell": {"a": 9.608, "c": 6.684}, "sites": [["La", "3f", 0.2539, 0, 0], ["La", "3g", 0.7466, 0, 0.5], ["La", "4h", "1/3", "2/3", 0.2502], ["Sn", "3f", 0.6159, 0, 0], ["Te", "3g", 0.3827, 0, 0.5]], "relaxed_in": "r²SCAN", "starting_structure": "a calculated one from the Alexandria database"}, "values": {"filled_shells": {"La 5d": {"electrons_per_atom": 2.2, "centre_eV": -1.58, "lower_mark_eV": -5.4, "upper_mark_eV": -0.2}, "La 4f": {"electrons_per_atom": 0.1, "centre_eV": -1.4, "lower_mark_eV": -4.1, "upper_mark_eV": -0.2}, "Sn 5s": {"electrons_per_atom": 1.3, "centre_eV": -7.03, "lower_mark_eV": -7.3, "upper_mark_eV": -6.1}, "Sn 5p": {"electrons_per_atom": 3.0, "centre_eV": -1.57, "lower_mark_eV": -2.7, "upper_mark_eV": -0.9}, "Te 5s": {"electrons_per_atom": 1.6, "centre_eV": -12.07, "lower_mark_eV": -12.2, "upper_mark_eV": -11.8}, "Te 5p": {"electrons_per_atom": 4.3, "centre_eV": -3.95, "lower_mark_eV": -4.4, "upper_mark_eV": -2.9}}, "states_at_the_fermi_level_per_eV_per_atom": 0.66, "mean_states_per_eV_per_atom_in_ranges_from_the_fermi_level": {"−1.5 to 0 eV": 0.83, "−0.3 to 0 eV": 1.0, "0 to 0.3 eV": 0.8, "0 to 1.5 eV": 1.23}, "shares_at_the_fermi_level_percent": {"La 5d": 79, "La 4f": 7, "Sn 5p": 4, "Te 5p": 1, "the rest": 7}, "states_at_the_fermi_level_per_eV_per_atom_of_its_element": {"La 5d": 0.84, "La 4f": 0.079, "Sn 5s": 0.006, "Sn 5p": 0.15, "Te 5s": 0.005, "Te 5p": 0.048}}, "ground_state": {"method": "r²SCAN", "program": "our DFT code", "energy_above_hull_meV_per_atom": 23, "magnetic_order": "ferromagnetic"}, "notes_on_the_results": {"notes": ["Within 1.5 eV of the Fermi level the density of states, per eV and atom and averaged over about 0.1 eV, is highest (3.34) at the upper end of that range. Within 1.5 eV of the Fermi level it is lowest (0.33) at −0.85 eV.", "The remaining notes are on the crystal's structure and ground state.", "DFT often gives a metal weak moments that the real one lacks, so this one's may not be real."]}, "run_times": {"this_property": ["Our DFT code, r²SCAN single point with density of states (16 atoms, 150 k-points, 640-point k-mesh for the density of states, spin-polarised): 3.9 min on 16 vCPUs (AMD EPYC)."]}}